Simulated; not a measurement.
{"formula": "Li3PaNp2Te6", "space_group": "C2/m", "property": "plasma frequency and Fermi velocity", "method": {"name": "r²SCAN+rVV10", "program": "The DFT code and BoltzTraP2 26.3.1", "known_error": "In our tests on 28 metals, its plasma frequencies missed the measured ones by 13% in the median and were mostly too high, most of all in the magnets Fe and FeSn, at 1.7 and 2.6 times the measured."}, "notes": ["BoltzTraP2 interpolated the bands from 476 irreducible k-points. The sums over the Fermi surface are at 300 K, without spin–orbit coupling. The plasma frequency is Drude's, unscreened. All electrons are taken to have one mean free path λ, which isn't calculated. Correlations that make electrons heavier are left out.", "In reality an actinide's 5f bands are much changed by spin–orbit coupling and by correlation, which are left out, so these figures are only a rough guide wherever those bands reach the Fermi level.", "These are the figures of the magnetic order that is given, and can change much with that order.", "The remaining notes are on the crystal's structure and ground state.", "Few compounds of Pa have been made, so a missing competing phase is likelier than usual.", "A partly filled 5f shell has several states in r²SCAN, and a calculation can end in one that is up to 0.1 eV per atom above the lowest, with another gap and another ranking of the magnetic orders. In our tests, r²SCAN's volumes for metals with moments on uranium, plutonium or americium ran from 6% too small to 15% too large.", "The ground state's moments on protactinium and neptunium are the spins alone, without the orbital moments that spin–orbit coupling brings. The real moments on protactinium and neptunium, and their order, may be quite different, and in many such metals they vanish.", "DFT can miss strong correlation in the 5f bands of protactinium and neptunium, so the real states at the Fermi level may be quite different.", "r²SCAN+rVV10 can give a metal moments that are too large, or that the real one lacks, and can choose the wrong order."], "caution": "The crystal's structure or ground state is in some doubt; see the notes after the results.", "structure": {"cell": {"a": 7.603, "b": 13.137, "c": 7.516, "beta": 109.51}, "sites": [["Li", "2a", 0, 0, 0], ["Li", "4g", 0, 0.3334, 0], ["Pa", "2d", 0, 0.5, 0.5], ["Np", "4h", 0, 0.1681, 0.5], ["Te", "4i", 0.2565, 0, 0.7611], ["Te", "8j", 0.2467, 0.1646, 0.2363]], "relaxed_in": "r²SCAN+rVV10", "starting_structure": "a calculated one from the Alexandria database"}, "values": {"plasma_frequency_eV": 0.97, "rms_fermi_velocity_1e5_m_per_s": 1.42, "resistivity_times_mean_free_path_1e-16_ohm_m2": 86.8, "lowest_plasma_frequency_eV": 0.81, "highest_plasma_frequency_eV": 1.16, "resistivity_times_mean_free_path_along_best_axis_1e-16_ohm_m2": 62.9, "resistivity_times_mean_free_path_along_worst_axis_1e-16_ohm_m2": 114, "spin_polarisation_of_current_percent": 99}, "ground_state": {"method": "r²SCAN+rVV10", "program": "dft", "energy_above_hull_meV_per_atom": 30, "magnetic_order": "ferromagnetic", "kind_of_order_is_decided_in_this_method": false}, "notes_on_the_results": {"notes": ["The plasma frequency is 1.16 eV at 8° from the normal to the bc plane, 0.90 at 8° from c and 0.81 along b, with a root mean square of 0.97.", "The resistivity times λ is 62.9 × 10⁻¹⁶ Ω m² at 7° from the normal to the bc plane, 101 at 7° from c and 114 along b, with a harmonic mean of 86.8.", "The mean plasma frequency is 0.96 eV for the majority spin and 0.06 eV for the minority spin, which add in squares. In these sums the two spins have 0.52 and 0.00 states per eV and atom. With one relaxation time, the current's spin polarisation is 99%, in favour of the majority spin.", "The remaining notes are on the crystal's structure and ground state.", "The magnetic order is undecided, since the lowest states are too close to rank with confidence."]}, "run_times": {"this_property": ["r²SCAN+rVV10 single point with band energies, 5 runs (12 atoms, 384 k-points, spin-polarised): from 6.4 min (bands at 68 k-points) to 15 min (bands at 320 k-points) on 16 vCPUs (Intel Xeon), summing to 46 min.", "BoltzTraP2, band interpolation and Boltzmann transport, 3 runs (12 atoms): from 4 s (9 bands, 68 irreducible k-points) to 4 s (10 bands, 476 irreducible k-points) on 4 vCPUs (AMD EPYC), summing to 12 s.", "Together these used 12 vCPU-hours."]}}